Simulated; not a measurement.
{"formula": "Na2PuO3", "space_group": "C2/c", "property": "relaxed structure and formation energy", "method": {"name": "r²SCAN", "program": "dft", "known_error": "On compounds of Pa to Cm in our tests, with or without rVV10, it missed over 50 measured formation enthalpies by 0.07 to 0.08 eV per atom and 147 volumes by 2.2% on average."}, "notes": ["A learned potential took the relaxation's first steps, and DFT finished it. No distortion of lower symmetry was looked for, except any that an order of spins or orbitals brings, so the crystal may be unstable against one.", "The values with spin–orbit coupling rest on a further run, with no atom moved and the spins started along c. All the others leave it out. With Pa to Cm we haven't tested the coupling's effect on the formation energy against measurement, and it can differ much between functionals and between programs.", "The hull is built from a list of measured and predicted phases of these elements, in the same method. Most of those were relaxed by a learned potential and then loosely by DFT, which in a few left the potential's cell as it was.", "In our tests the cohesive energies of Th to Cm missed by up to 1 eV per atom.", "The density takes Pu's mass number as 244.", "A label such as Na1 counts that element's sites, in the structure's order.", "The formation energy is relative to bcc Na, distorted δ-Pu (not its usual form, antiferromagnetic in r²SCAN, unlike the real metal) and O₂ molecules.", "Our list of phases has no other structure of this formula, so none was compared.", "A partly filled 5f shell has several states in r²SCAN, and a calculation can end in one that is up to 0.1 eV per atom above the lowest, with another gap and another ranking of the magnetic orders.", "The moments on plutonium are the spins alone, without the orbital moment, which opposes the spin and is usually as large or larger. The real moments on plutonium, and their order, may be quite different, or they may vanish.", "Plutonium has no stable isotope, so this crystal is radioactive.", "r²SCAN can choose the wrong magnetic order, or give one to a crystal that really has none."], "caution": "Some of these results are doubtful; see the notes after them.", "structure": {"cell": {"a": 5.93, "b": 10.339, "c": 11.127, "beta": 100.48}, "sites": [["Na", "4c", 0.25, 0.25, 0], ["Na", "4e", 0, 0.5849, 0.25], ["Na", "8f", 0.2362, 0.4216, 0.4997], ["Pu", "4e", 0, 0.2506, 0.25], ["Pu", "4e", 0, 0.9182, 0.25], ["O", "8f", 0.0996, 0.0841, 0.1417], ["O", "8f", 0.1427, 0.4029, 0.1388], ["O", "8f", 0.1451, 0.2332, 0.6416]], "relaxed_in": "r²SCAN", "before_relaxation": {"source": "a guess, made by putting other elements into another crystal's structure, and relaxing or resizing it with learned potentials", "space_group": "C2/c", "cell": {"a": 5.899, "b": 10.235, "c": 11.118, "beta": 100.37}, "sites": [["Na", "4c", 0.25, 0.25, 0], ["Na", "4e", 0, 0.5842, 0.25], ["Na", "8f", 0.2373, 0.4206, 0.5], ["Pu", "4e", 0, 0.2502, 0.25], ["Pu", "4e", 0, 0.9175, 0.25], ["O", "8f", 0.1011, 0.0836, 0.1409], ["O", "8f", 0.1423, 0.4032, 0.1387], ["O", "8f", 0.1445, 0.2346, 0.641]]}}, "values": {"formation_energy_eV_per_atom": -2.6, "energy_above_hull_meV_per_atom": 0, "cohesive_energy_eV_per_atom": 4.92, "band_gap_eV": 0.79, "gap_is_direct": false, "least_direct_gap_eV": 0.92, "density_g_per_cm3": 6.69, "volume_Å3_per_atom": 13.98, "magnetic_order": "ferromagnetic", "kind_of_order_is_decided_in_this_method": false, "net_moment_μB_per_formula_unit": 4.0, "formation_energy_with_spin_orbit_eV_per_atom": -2.621, "band_gap_with_spin_orbit_eV": 0.71, "dimensions_of_bonding": 3, "is_polar": false, "nearest_neighbours_Å": {"Pu–O": 2.23, "Na–O": 2.38}, "neighbours": {"Na1 and Na3": "6 O at 2.38 to 2.62 Å [NaO₆ octahedron, angles 81 to 99°]", "Na2": "6 O (2 at 2.46, 2 at 2.47 and 2 at 2.48 Å) [NaO₆ octahedron, angles 81 to 99°]", "Pu1 and Pu2": "6 O at 2.23 to 2.26 Å [PuO₆ octahedron, angles 80 to 95°]", "O1, O2 and O3": "2 Pu at 2.23 to 2.26 Å and 4 Na at 2.38 to 2.62 Å"}, "shortest_distances_of_other_pairs_Å": {"Na–Na": 3.24, "Na–Pu": 3.37, "Pu–Pu": 3.43}, "lowest_mixture_of_other_formulas": [{"formula": "Na3PuO4", "space_group": "Fmmm", "share_of_atoms": 0.667, "formation_energy_eV_per_atom": -2.416}, {"formula": "NaPuO2", "space_group": "C2/c", "share_of_atoms": 0.333, "formation_energy_eV_per_atom": -2.731, "structure_is_from": "OQMD"}], "energy_above_that_mixture_meV_per_atom": -79}, "notes_on_the_results": {"notes": ["Through their 6 O, Na1 and Na3 each share edges with 8 Na and 4 Pu, and corners with 2 Na (Na–O–Na 169 to 170°) and 4 Pu. Through its 6 O, Na2 shares edges with 6 Na and 6 Pu, and corners with 6 Na (Na–O–Na 169 to 170°). Through its 6 O, each Pu shares edges with 9 Na and 3 Pu, and corners with 6 Na.", "The relaxed crystal is itself among the listed phases, one built by analogy with a form of Na₂CeO₃.", "The magnetic order is undecided, since the lowest states are too close to rank with confidence.", "A distortion to a lower symmetry strains the crystal by up to 0.4%, which is averaged out in the structure that is given.", "The band gap is indirect, from the zone-boundary point k = (0, 1, 0) to a point near k = (0.11, 0.26, 0.4). Both edges of the gap belong to the majority spin. The least direct gap within one spin lies at a point near k = (0.06, 0.81, −0.04). r²SCAN puts the filled 5f levels of plutonium too high and the empty ones too low, so the real gap may be much wider than r²SCAN's, as it was by 1.5 to 2 eV in our tests of three dioxides. Here k is in the reciprocal axes of the conventional cell."]}, "run_times": {"relaxation_and_ground_state": ["The learned potential PET-OMat, first guess at the structure, which DFT may not use (24 atoms): 9 s on 4 vCPUs (AMD EPYC).", "r²SCAN single point (24 atoms, 30 k-points, spin-polarised): 2.4 min on 4 vCPUs (Intel Xeon).", "r²SCAN single point, 35 runs (spin-polarised): from 15 s (24 atoms, 60 k-points, light settings) to 17 min (48 atoms, 40 k-points, light settings) on 16 vCPUs, summing to 2.1 h.", "r²SCAN single point (48 atoms, 60 k-points, spin-polarised): 23 min on 32 vCPUs (Intel Xeon).", "r²SCAN relaxation (24 atoms, 60 k-points, spin-polarised, 8 steps): 3.6 min on 16 vCPUs (Intel Xeon).", "r²SCAN relaxation, 3 runs (48 atoms, spin-polarised): from 27 min (16 k-points, 8 steps) to 63 min (36 k-points, 6 steps) on 32 vCPUs (Intel Xeon), summing to 2.2 h.", "r²SCAN relaxation, with its SCF unconverged, 3 runs (48 atoms, spin-polarised): from 5.4 min (16 k-points) to 23 min (36 k-points) on 16 vCPUs (Intel Xeon), summing to 40 min.", "r²SCAN single point with band energies, 4 runs (24 atoms, spin-polarised): from 4.0 min (40 k-points, bands at 19 k-points) to 10 min (147 k-points, bands at 112 k-points) on 16 vCPUs (Intel Xeon), summing to 30 min.", "r²SCAN+SOC single point with band energies (24 atoms, 40 k-points, bands at 19 k-points): 18 min on 16 vCPUs (Intel Xeon).", "Together these used 140 vCPU-hours."]}}